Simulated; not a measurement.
{"formula": "BaCa2Al9", "space_group": "R-3m", "property": "core-level shift in X-ray photoemission", "of": {"line": "Ca 2p", "reference": "calcium, in space group 225"}, "method": {"name": "r²SCAN without spin–orbit coupling, with a core electron lifted to the Fermi level on one atom in a supercell of 48 atoms, and the valence electrons relaxed (ΔSCF). Our own script subtracts the reference crystal's result", "program": "VASP 6.6.1", "known_error": "In our tests on 43 lines of metals it missed the measured shifts by 0.3 eV on average, and Pd's and Pt's in intermetallics were about 0.6 too high."}, "notes": ["A positive shift is a higher binding energy than the reference's. The initial-state part is from the level's depth in the ground state, and the screening part is positive where the hole is screened less well than in the reference. Satellites, vibrations and surfaces are left out.", "The level's depth is from the crystal's own cell, and the screening part from two runs of the supercell with the same settings, with the hole and without. There the hole's atom is a species of its own, and the others may have softer PAW files.", "The reference was calculated at its measured structure."], "values": {"binding_energy_from_the_fermi_level_eV": 345.2, "binding_energy_shift_eV": -1.0, "initial_state_part_eV": -1.21, "screening_part_eV": 0.21, "counted_from": "the Fermi level", "reference_counted_from": "the Fermi level"}, "structure": {"cell": {"a": 5.769, "c": 26.679}, "sites": [["Ba", "3a", 0, 0, 0], ["Ca", "6c", 0, 0, 0.1422], ["Al", "3b", 0, 0, 0.5], ["Al", "6c", 0, 0, 0.3358], ["Al", "18h", 0.1629, 0.8371, 0.2498]], "relaxed_in": "r²SCAN", "starting_structure": "a calculated one from the Alexandria database"}, "ground_state": {"method": "r²SCAN", "program": "our DFT code", "energy_above_hull_meV_per_atom": 41, "magnetic_order": "none"}, "run_times": {"this_property": ["VASP, r²SCAN ground state with its core levels, 2 runs: 11 s (1 atom, 17×17×17 k-mesh) and 65 s (12 atoms, 392 k-points) on 16 vCPUs.", "VASP, r²SCAN ΔSCF core-level binding energy from a ground state and a core-hole run, 2 runs (3×3×3 k-mesh): 6.5 min (48 atoms) and 15 min (27 atoms) on 16 vCPUs.", "Together these used 6.1 vCPU-hours.", "Its runs, timed or not, include those on its reference."]}}